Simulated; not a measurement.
{"formula": "BaEuSiS4", "space_group": "P2_1/m", "property": "relaxed structure and formation energy", "method": {"name": "r²SCAN+rVV10", "program": "dft"}, "notes": ["A learned potential took the relaxation's first steps, and DFT finished it. No distortion of lower symmetry was looked for, except any that an order of spins or orbitals brings, so the crystal may be unstable against one.", "The hull is built from a list of measured and predicted phases of these elements, in the same method. Most of those were relaxed by a learned potential and then loosely by DFT, which in a few left the potential's cell as it was.", "A label such as S1 counts that element's sites, in the structure's order.", "Our list of phases has no other structure of this formula, so none was compared.", "r²SCAN can make the volume of a compound of divalent Eu 5% too small.", "r²SCAN+rVV10 can choose the wrong magnetic order, or give one to a crystal that really has none."], "caution": "Some of these results are doubtful; see the notes after them.", "structure": {"cell": {"a": 6.496, "b": 6.644, "c": 8.543, "beta": 108.7}, "sites": [["Ba", "2e", 0.2152, 0.25, 0.424], ["Eu", "2e", 0.2819, 0.25, 0.9534], ["Si", "2e", 0.7097, 0.25, 0.8034], ["S", "2e", 0.8861, 0.25, 0.0584], ["S", "2e", 0.9075, 0.25, 0.6472], ["S", "4f", 0.502, 0.4988, 0.2503]], "relaxed_in": "r²SCAN+rVV10", "before_relaxation": {"source": "a guess, made by putting other elements into another crystal's structure, and relaxing or resizing it with learned potentials", "space_group": "P2_1/m", "cell": {"a": 6.603, "b": 6.704, "c": 8.522, "beta": 108.23}, "sites": [["Ba", "2e", 0.2172, 0.25, 0.4261], ["Eu", "2e", 0.2809, 0.25, 0.9527], ["Si", "2e", 0.7154, 0.25, 0.8055], ["S", "2e", 0.8897, 0.25, 0.0591], ["S", "2e", 0.9117, 0.25, 0.6494], ["S", "4f", 0.4944, 0.502, 0.2482]]}}, "values": {"formation_energy_eV_per_atom": -1.872, "energy_above_hull_meV_per_atom": 0, "cohesive_energy_eV_per_atom": 4.98, "band_gap_eV": 0.48, "gap_is_direct": false, "least_direct_gap_eV": 0.49, "density_g_per_cm3": 4.24, "volume_Å3_per_atom": 24.95, "magnetic_order": "ferromagnetic", "kind_of_order_is_decided_in_this_method": false, "net_moment_μB_per_formula_unit": 7.0, "dimensions_of_bonding": 3, "is_polar": false, "nearest_neighbours_Å": {"Si–S": 2.11, "Eu–S": 2.95, "Ba–S": 3.17}, "neighbours": {"Ba": "8 S at 3.17 to 3.42 Å", "Eu": "8 S (6 at 2.95 to 3.06 and 2 at 3.49 Å) and 1 Si at 3.41 Å [1 more S at 3.74 Å]", "Si": "4 S (1 at 2.11, 2 at 2.12 and 1 at 2.13 Å) [SiS₄ tetrahedron, angles 104 to 114°]", "S1": "1 Si at 2.11 Å, 3 Eu (1 at 2.98 and 2 at 3.49 Å) and 1 Ba at 3.17 Å", "S2": "1 Si at 2.13 Å, 1 Eu at 2.95 Å and 3 Ba (1 at 3.17 and 2 at 3.42 Å)", "S3": "1 Si at 2.12 Å, 2 Eu at 2.98 and 3.06 Å and 2 Ba at 3.19 and 3.26 Å"}, "shortest_distances_of_other_pairs_Å": {"Ba–Si": 3.76}, "lowest_mixture_of_other_formulas": [{"formula": "Ba2SiS4", "space_group": "P2_1/m", "share_of_atoms": 0.5, "formation_energy_eV_per_atom": -1.919, "structure_is_by_analogy": true}, {"formula": "Eu2SiS4", "space_group": "P2_1/m", "share_of_atoms": 0.5, "formation_energy_eV_per_atom": -1.797, "structure_is_from": "the Materials Project"}], "energy_above_that_mixture_meV_per_atom": -15}, "notes_on_the_results": {"notes": ["Through its 8 S, Ba shares faces with 2 Eu, edges with 4 Ba, 2 Eu and 3 Si, and corners with 2 Ba, 4 Eu and 2 Si. Through its 8 S, Eu shares faces with 2 Ba, edges with 2 Ba, 4 Eu and 4 Si, and corners with 4 Ba and 2 Eu. Through its 4 S, Si shares edges with 3 Ba and 4 Eu, and corners with 2 Ba.", "The formation energy is relative to bcc Ba, distorted bcc Eu (antiferromagnetic in r²SCAN+rVV10), diamond Si and orthorhombic S₈.", "The relaxed crystal is itself among the listed phases, one built by analogy with a form of BaSrSiS₄.", "The magnetic order is undecided, since the lowest states are too close to rank with confidence.", "The gap depends on the order: in r²SCAN+rVV10 and on the same k-points, another state, with opposed spins and no net moment, has a gap that is 0.08 eV wider.", "The band gap is indirect, from Γ to the zone-boundary point k = (0.5, 0, 0). Both edges of the gap belong to the majority spin. The least direct gap within one spin lies at the zone-boundary point k = (0.5, 0, 0). r²SCAN puts europium's filled 4f states too high, so the real gap may be much wider than r²SCAN's. Here k is in the reciprocal axes of the conventional cell."], "on_the_method": {"known_error": "On compounds with a large volume per atom in our tests, it missed measured formation enthalpies by 0.06 eV per atom and volumes by 1.7% on average. Its competing phases and elements may have used any of our builds. Put on one zero, their energies agreed within 0.13 meV per atom in nine of ten, but about one magnetic run in fifty ended in another state."}}, "run_times": {"relaxation_and_ground_state": ["The learned potential PET-OMat, first guess at the structure, which DFT may not use (14 atoms): 8 s on 4 vCPUs (AMD EPYC).", "r²SCAN+rVV10 single point (14 atoms, 24 k-points, spin-polarised): 14 s on 4 vCPUs (AMD EPYC).", "r²SCAN+rVV10 single point, 18 runs (spin-polarised): from 8 s (14 atoms, 72 k-points, light settings) to 41 s (28 atoms, 36 k-points, light settings) on 16 vCPUs, summing to 5.7 min.", "r²SCAN+rVV10 relaxation (14 atoms, 60 k-points, spin-polarised, 7 steps): 40 s on 16 vCPUs (Intel Xeon).", "r²SCAN+rVV10 single point with band energies, 2 runs (14 atoms, 120 k-points, spin-polarised): 31 s (bands at 22 k-points) and 37 s (bands at 133 k-points) on 16 vCPUs (Intel Xeon).", "Together these used 2.0 vCPU-hours."]}}